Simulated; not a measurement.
{"formula": "C8H20BNaO4", "space_group": "P2_12_12", "property": "Bader charges", "method": {"name": "r²SCAN+rVV10, with Bader's analysis of the density", "program": "our DFT code", "known_error": "In our tests on over 100 crystals, our DFT code's and VASP's mean charges of an element differed by 0.01 e in the median, and by about 0.3 e at most, in perchlorates, where our DFT code's match a calculation with all the electrons."}, "notes": ["Sites are numbered by element in the order of the structure's list, and are given only where an element's atoms differ by 0.05 e or more.", "A Bader charge is not an oxidation state: in a salt it's usually smaller, and in an alloy it also counts how the atoms share the space.", "Our own script averages the atoms' charges, and gives any maximum of the density on a bond between two like atoms of a non-metal or metalloid to those atoms.", "The remaining notes are on the crystal's structure and ground state.", "The gap in r²SCAN+rVV10 is typically 20 to 30% too narrow, by our tests."], "structure": {"cell": {"a": 7.314, "b": 14.923, "c": 5.731}, "sites": [["Na", "2a", 0, 0, 0.2377], ["H", "4c", 0.0425, 0.3021, 0.0833], ["H", "4c", 0.0773, 0.1865, 0.7308], ["H", "4c", 0.1181, 0.3743, 0.8584], ["H", "4c", 0.0826, 0.6292, 0.5438], ["H", "4c", 0.1166, 0.4533, 0.2463], ["H", "4c", 0.1252, 0.7376, 0.43], ["H", "4c", 0.2378, 0.1953, 0.341], ["H", "4c", 0.2301, 0.8724, 0.6429], ["H", "4c", 0.2683, 0.2927, 0.9747], ["H", "4c", 0.2537, 0.1163, 0.8349], ["B", "2a", 0, 0, 0.7371], ["C", "4c", 0.1596, 0.34, 0.0184], ["C", "4c", 0.1795, 0.1367, 0.6765], ["C", "4c", 0.1899, 0.6772, 0.4989], ["C", "4c", 0.227, 0.4069, 0.1969], ["O", "4c", 0.0923, 0.0617, 0.5759], ["O", "4c", 0.1251, 0.9549, 0.8992]], "relaxed_in": "r²SCAN+rVV10", "starting_structure": "a measured one from the Crystallography Open Database"}, "values": {"mean_charges_e": {"Na": 0.9, "H": 0.0, "B": 2.43, "C": 0.27, "O": -1.39}, "charges_of_unlike_sites_e": {"C1": -0.01, "C2": 0.56, "C3": -0.01, "C4": 0.56}, "mean_basin_volumes_Å3": {"Na": 9.8, "H": 7.4, "B": 1.1, "C": 8.7, "O": 14.6}}, "ground_state": {"method": "r²SCAN+rVV10", "program": "our DFT code", "energy_above_hull_meV_per_atom": 108, "magnetic_order": "none"}, "notes_on_the_results": {"notes": ["The basins leave out 8% of the cell, where the density is under 0.001 electrons per bohr³.", "The remaining notes are on the crystal's structure and ground state.", "Its volume ends 7% smaller than in the measured structure from which it began. The calculation leaves out thermal and zero-point expansion."]}, "run_times": {"this_property": ["Our DFT code, r²SCAN+rVV10 single point with Bader charges (68 atoms, 60 k-points): 44 s on 16 vCPUs (AMD EPYC)."]}}